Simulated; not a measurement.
{"formula": "UPu6O12", "space_group": "R-3", "property": "band gap", "method": {"name": "HSE06, without phonons or spin–orbit coupling", "program": "dft"}, "notes": ["HSE06 exaggerates a metal's splitting of the spins, and can make a half-metal of one that really has no such gap, or no moments.", "The calculation keeps the crystal's symmetry, so it could miss a gap that needs orbitals or charges to order, or atoms to pair.", "The remaining notes are on the crystal's structure and ground state.", "A partly filled 5f shell has several states in r²SCAN, and a calculation can end in one that is up to 0.1 eV per atom above the lowest, with another gap and another ranking of the magnetic orders.", "The ground state's moments on uranium and plutonium are the spins alone, without the orbital moments that spin–orbit coupling brings. The real moments on uranium and plutonium, and their order, may be quite different, or they may vanish.", "r²SCAN can give a metal moments that are too large, or that the real one lacks, and can choose the wrong order."], "caution": "Some of these results are doubtful; see the notes after them.", "structure": {"cell": {"a": 10.202, "c": 9.634}, "sites": [["U", "3a", 0, 0, 0], ["Pu", "18f", 0.0456, 0.2538, 0.6509], ["O", "18f", 0.0348, 0.2251, 0.4019], ["O", "18f", 0.0396, 0.2031, 0.891]], "relaxed_in": "r²SCAN", "starting_structure": "a calculated one from the Alexandria database"}, "values": {"band_gap_eV": 0.0, "gap_of_one_spin_eV": 5.54}, "ground_state": {"method": "r²SCAN", "program": "dft", "energy_above_hull_meV_per_atom": 0, "band_gap_eV": 0.0, "band_gap_with_spin_orbit_eV": 0.0, "magnetic_order": "ferromagnetic"}, "notes_on_the_results": {"notes": ["It is a half-metal in HSE06: the minority spin has a gap of 5.54 eV, with the Fermi level about 3.3 eV above the gap's lower edge.", "HSE06's state is the lower of two that were found with the d or f orbitals filled differently, by 1 meV per atom.", "In r²SCAN it is a half-metal too.", "The remaining notes are on the crystal's structure and ground state.", "r²SCAN puts the filled 5f levels of uranium and plutonium too high and the empty ones too low, which can close a gap, and then makes its magnetic order unreliable. Such salts are usually insulators, so the real crystal may well have a gap."], "on_the_method": {"known_error": "In our tests HSE06 and r²SCAN disagreed on which magnets are half-metals, as on Co₂MnSi and Co₂FeSi, and we have no test of one spin's gap against measurement."}}, "run_times": {"this_property": ["HSE06 single point with band energies, 2 runs (19 atoms, 54 k-points, bands at 7 k-points, spin-polarised): 15 to 23 min each on 16 vCPUs.", "PBEsol+U single point, 3 runs (19 atoms, 3×3×3 k-mesh, spin-polarised): 27 to 33 s each on 4 vCPUs, summing to 90 s.", "PBEsol+U search for the lowest filling of the orbitals (19 atoms, 3×3×3 k-mesh, spin-polarised, light settings): 6.1 min on 4 vCPUs (AMD EPYC 9R45).", "Together these used 11 vCPU-hours."]}}